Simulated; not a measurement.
{"formula": "GdCu2Ge2", "space_group": "I4/mmm", "property": "magnetic ground state among collinear orders", "method": {"name": "r²SCAN", "program": "dft", "known_error": "On compounds whose moments are Gd's in our tests, it told rightly whether a magnet has a net moment or is an antiferromagnet in 74 of 88, and gave a net moment to 14 of the 68 antiferromagnets. Its competing phases and elements may have used one too. Put on one zero, their energies agreed within 0.13 meV per atom in nine of ten, but about one magnetic run in fifty ended in another state."}, "notes": ["The moments are spins alone, and a site's is that within a sphere whose radius is about 0.4 of its atom's shortest bond.", "r²SCAN can choose the wrong magnetic order in a metal."], "caution": "Some of these results are doubtful; see the notes after them.", "structure": {"cell": {"a": 4.063, "c": 10.226}, "sites": [["Gd", "2a", 0, 0, 0], ["Cu", "4d", 0, 0.5, 0.25], ["Ge", "4e", 0, 0, 0.3793]], "relaxed_in": "r²SCAN", "starting_structure": "a calculated one from the Open Quantum Materials Database"}, "values": {"magnetic_order": "antiferromagnetic", "kind_of_order_is_decided_in_this_method": true, "net_moment_μB_per_formula_unit": 0.0, "site_moments_μB": {"Gd": [7.09, -7.09]}, "list_of_orders": [{"order": "the ground state's order (spins opposed in half of the Gd–Gd pairs at 4.06 Å and half at 5.86 Å)", "energy_meV_per_magnetic_atom": -5.9}, {"order": "parallel spins", "energy_meV_per_magnetic_atom": 0}, {"order": "spins opposed in none of the Gd–Gd pairs at 4.06 Å and all at 5.86 Å", "energy_meV_per_magnetic_atom": 2.8}, {"order": "spins opposed in all of the Gd–Gd pairs at 4.06 Å and half at 5.86 Å", "energy_meV_per_magnetic_atom": 4.4}]}, "ground_state": {"method": "r²SCAN", "program": "dft", "energy_above_hull_meV_per_atom": 0}, "notes_on_the_results": {"notes": ["By their coarse meshes of k-points, the list's energies can be several meV off.", "Learned potentials relaxed some other structures of this formula and put them higher, and DFT didn't calculate them, so one may still be lower.", "Spins are opposed in half of the Gd–Gd pairs at 4.06 Å and in all at 5.75 Å. The spins form alternating (101) layers, 3.8 Å apart.", "This is the lowest state found from four collinear starts. The list's distances and energies, per Gd, are from rougher runs with fewer k-points, on the structure relaxed from parallel spins. With the full k-points, and relaxed only where that promised a gain, this state lies 4.8 meV per Gd below parallel spins. Relaxing this order promised next to no gain, so its structure is the one to which the parallel start relaxed."]}}